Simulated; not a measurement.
{"formula": "LiCrAl6", "space_group": "P4/mmm", "property": "plasma frequency and Fermi velocity", "method": {"name": "r²SCAN", "program": "The DFT code and BoltzTraP2 26.3.1", "known_error": "In our tests on 28 metals, its plasma frequencies missed the measured ones by 13% in the median and were mostly too high, most of all in the magnets Fe and FeSn, at 1.7 and 2.6 times the measured."}, "notes": ["BoltzTraP2 interpolated the bands from 224 irreducible k-points. The sums over the Fermi surface are at 300 K, without spin–orbit coupling. The plasma frequency is Drude's, unscreened. All electrons are taken to have one mean free path λ, which isn't calculated. Correlations that make electrons heavier are left out.", "These are the figures of the magnetic order that is given, and can change much with that order.", "The remaining notes are on the crystal's structure and ground state.", "r²SCAN puts the magnetic metals Cr, Fe and Co too low in energy beside many of their compounds, so one that has been made can seem unstable, most of all where that element is among its competing phases.", "A non-collinear magnetic order, of which none was calculated, may be lower.", "r²SCAN can give a metal moments that are too large, or that the real one lacks, and can choose the wrong order."], "structure": {"cell": {"a": 5.598, "c": 3.888}, "sites": [["Li", "1a", 0, 0, 0], ["Cr", "1c", 0.5, 0.5, 0], ["Al", "2f", 0, 0.5, 0], ["Al", "4k", 0.2521, 0.2521, 0.5]], "relaxed_in": "r²SCAN", "starting_structure": "a calculated one from the Alexandria database"}, "values": {"plasma_frequency_eV": 3.81, "rms_fermi_velocity_1e5_m_per_s": 6.31, "resistivity_times_mean_free_path_1e-16_ohm_m2": 22.8, "lowest_plasma_frequency_eV": 3.68, "highest_plasma_frequency_eV": 3.88, "resistivity_times_mean_free_path_along_best_axis_1e-16_ohm_m2": 21.9, "resistivity_times_mean_free_path_along_worst_axis_1e-16_ohm_m2": 24.9}, "ground_state": {"method": "r²SCAN", "program": "dft", "energy_above_hull_meV_per_atom": 10, "magnetic_order": "antiferromagnetic"}, "notes_on_the_results": {"notes": ["The plasma frequency is 3.88 eV in the ab plane and 3.68 along c, with a root mean square of 3.81. On their own k-mesh, these sums have 0.21 states per eV and atom at the Fermi level.", "The resistivity times λ is 21.9 × 10⁻¹⁶ Ω m² in the ab plane and 24.9 along c, with a harmonic mean of 22.8."]}, "run_times": {"this_property": ["r²SCAN single point with band energies, 5 runs (16 atoms, 392 k-points, spin-polarised): from 13 s (bands at 40 k-points) to 27 s (bands at 320 k-points) on 16 vCPUs (Intel Xeon), summing to 99 s.", "BoltzTraP2, band interpolation and Boltzmann transport, 3 runs (16 atoms): from 8 s (16 bands, 40 irreducible k-points) to 10 s (18 bands, 100 irreducible k-points) on 4 vCPUs (Intel Xeon), summing to 26 s.", "Together these used 28 vCPU-minutes."]}}